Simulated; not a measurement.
{"material": "amorphous Ta₀.₇Ti₀.₃O₂.₃₅ on monolayer MoS₂", "family": "amorphous insulators on monolayer channels", "design": {"channel": "MoS2", "host": "Ta", "guest": "Ti", "share": 0.3, "nitrogen": 0}, "what": "one periodic stack of amorphous Ta₀.₇Ti₀.₃O₂.₃₅ and monolayer MoS₂, with two interfaces", "formula": "Mo12Ta24Ti10H8O84S24", "method": "A stack is periodic, with one perfect trigonal prismatic sheet of 12 formula units between the two faces of a film of the insulator. The film was melted and quenched alone by the learned potential PET-MAD, with every mass set to 25 u, and four hydrogens on each face, which extra anions balance (two H₂O in an oxide). Restraints kept it within 21 Å, the anions apart, and each hydrogen on an anion near its face. That potential, with D3's dispersion, laid the sheet on the film and set the stack's height. Then r²SCAN+rVV10 relaxed its atoms for up to about eight steps at Γ, and r²SCAN at one other k-point lined up the sheet and the film's middle by the potentials at their atoms. The insulator's edges are medians over 6 cells of the glass alone, which PET-MAD quenched and r²SCAN relaxed. They are from PBE0 with 1/ε∞ of exact exchange, in one snapshot of PET-MAD's zero-point and 300 K vibrations. The sheet is cut from the 2H crystal, as r²SCAN+rVV10 relaxes that. Its edges are the free sheet's in HSE06, each moved as spin–orbit coupling moves r²SCAN's. The code is our DFT code, but for the crystal, the spin–orbit shifts and the glass's ε∞, which are VASP's.", "check_against_measurements": {"summary": "This method failed its check, against 20 barriers for holes by photoemission on MoS₂ and WS₂ of one or more layers. A change of insulator was 1.31 eV off (root mean square), where 0.5 was allowed and predicting no change gives 1.28. The values were 1.0 eV off, and the worst, one each of TiO₂ and ZnO, 2.5 eV. Three changes of channel on silica were 0.95 eV off, against 0.57. Six conduction edges by internal photoemission were from 0.4 eV too low to 1.4 eV too high. These figures are from before hydrogen was tethered to the anions in the melt. The channel's gap, which the barrier for electrons subtracts, is unchecked, as are the density, the permittivity and the bonds.", "properties": {}}, "caveats": ["The barriers rest on the dipoles of the film's faces, which the potential and the assumed amount of hydrogen set, and the standard errors leave that out. The potential feels no long-range field, and nothing keeps a film unpolarised. So a stack's barriers are for the film's middle, between faces whose own can differ by 2 eV. An insulator that is grown on a sheet may meet it quite differently, and its screening of the sheet's gap isn't included.", "A stack has a gap if r²SCAN gives it over 0.3 eV at its one k-point. The others are averaged in, and the mean is unsound if they are the majority.", "By our own rule, a cell is partly crystallised if its cations' strongest Bragg peak is over half a perfect crystal's. Glassy ones have 0.15 to 0.4 of it, and some lie between.", "The hybrid's gaps of these glasses can miss those of real films by about 2 eV either way. Silica's is 9.9 eV against a measured 8.9 (Afanas'ev and Stesmans, 2000).", "The quick quench leaves defects in some films, such as molecules of water, or silicon with under four anions."], "this_stack": {"electron_barrier_ev": 1.217, "hole_barrier_ev": 1.891, "r2scan_gap_at_one_k_point_ev": 2.138}, "mean_of_all_stacks": {"electron_barrier_ev": 0.908, "hole_barrier_ev": 2.202, "percent_with_a_gap": 100.0}, "partly_crystallised": false, "strongest_bragg_peak_of_the_cations": 0.196, "closest_pair_across_without_hydrogen": {"atoms": "S–O", "angstrom": 3.03}, "hydrogens_on_no_anion": 0, "quench_ps": 13.8, "structure_from_learned_potential": {"lattice_angstrom": [[11.0, 0.0, 0.0], [-5.5, 9.526, 0.0], [0.0, 0.0, 26.139]], "sites_fractional": [["Mo", 0.1664, 0.6678, 0.0586], ["S", 0.8345, 0.3365, 0.9985], ["S", 0.8331, 0.3345, 0.1173], ["Mo", 0.3336, 0.0008, 0.0589], ["S", 0.0001, 0.6684, 0.9993], ["S", 0.9998, 0.667, 0.1184], ["Mo", 0.1665, 0.1697, 0.0592], ["S", 0.8339, 0.8336, 0.9991], ["S", 0.8323, 0.8354, 0.1181], ["Mo", 0.3327, 0.5013, 0.0586], ["S", 0.0017, 0.1696, 0.9988], ["S", 0.9989, 0.1687, 0.1178], ["Mo", 0.4996, 0.8345, 0.0578], ["S", 0.1671, 0.5021, 0.999], ["S", 0.1661, 0.5015, 0.1179], ["Mo", 0.4996, 0.3347, 0.0586], ["S", 0.1656, 0.0018, 0.0015], ["S", 0.1669, 0.0019, 0.1185], ["Mo", 0.6661, 0.6674, 0.0586], ["S", 0.3329, 0.3348, 0.9994], ["S", 0.3334, 0.336, 0.1183], ["Mo", 0.8344, 0.0021, 0.0576], ["S", 0.4993, 0.6668, 0.999], ["S", 0.4996, 0.6691, 0.1178], ["Mo", 0.6673, 0.1685, 0.0573], ["S", 0.3322, 0.8346, 0.9989], ["S", 0.3338, 0.8343, 0.1179], ["Mo", 0.8335, 0.5016, 0.0585], ["S", 0.4983, 0.1677, 0.9988], ["S", 0.5016, 0.1679, 0.1175], ["Mo", 0.999, 0.8332, 0.0594], ["S", 0.6665, 0.501, 0.9991], ["S", 0.6668, 0.5014, 0.1181], ["Mo", 0.0004, 0.3353, 0.0582], ["S", 0.6669, 0.0013, 0.9979], ["S", 0.6681, 0.0023, 0.1162], ["O", 0.0226, 0.2762, 0.3626], ["O", 0.6561, 0.4939, 0.5342], ["Ti", 0.3671, 0.232, 0.3973], ["O", 0.4234, 0.5437, 0.5105], ["O", 0.6806, 0.328, 0.4632], ["Ta", 0.8156, 0.4548, 0.4103], ["O", 0.2805, 0.189, 0.8273], ["Ta", 0.7565, 0.9355, 0.4746], ["Ta", 0.8472, 0.2311, 0.5599], ["O", 0.3179, 0.8593, 0.4815], ["O", 0.7532, 0.0588, 0.3173], ["Ta", 0.5189, 0.6212, 0.2972], ["O", 0.851, 0.8487, 0.5059], ["O", 0.3381, 0.0944, 0.4426], ["Ti", 0.2205, 0.1241, 0.5589], ["O", 0.0033, 0.3535, 0.5251], ["Ti", 0.9823, 0.8298, 0.5463], ["O", 0.5633, 0.8761, 0.4769], ["O", 0.6834, 0.0379, 0.6453], ["O", 0.2174, 0.5976, 0.5489], ["O", 0.3609, 0.4061, 0.6958], ["O", 0.0427, 0.7627, 0.493], ["O", 0.648, 0.6054, 0.7275], ["O", 0.5317, 0.5335, 0.2385], ["O", 0.8911, 0.9592, 0.6772], ["O", 0.7225, 0.3294, 0.7358], ["O", 0.2512, 0.0579, 0.3512], ["Ti", 0.833, 0.9929, 0.6152], ["Ta", 0.3985, 0.8793, 0.772], ["O", 0.7698, 0.5968, 0.4372], ["O", 0.7666, 0.3629, 0.5791], ["O", 0.2116, 0.2851, 0.5509], ["O", 0.8317, 0.7345, 0.5961], ["O", 0.3594, 0.634, 0.4077], ["O", 0.0243, 0.0119, 0.5953], ["Ta", 0.7884, 0.5512, 0.608], ["O", 0.2352, 0.8, 0.3955], ["O", 0.4422, 0.2623, 0.7395], ["O", 0.4149, 0.2021, 0.5456], ["O", 0.8436, 0.3103, 0.8248], ["O", 0.9741, 0.6262, 0.5739], ["O", 0.4815, 0.9331, 0.7008], ["Ta", 0.8391, 0.1571, 0.3776], ["O", 0.836, 0.9456, 0.4038], ["O", 0.1673, 0.8939, 0.5822], ["Ta", 0.3722, 0.1362, 0.2902], ["O", 0.6708, 0.8203, 0.2758], ["O", 0.5464, 0.1909, 0.66], ["O", 0.4518, 0.6817, 0.6757], ["O", 0.3863, 0.8409, 0.594], ["O", 0.4292, 0.7345, 0.2924], ["O", 0.6856, 0.452, 0.8086], ["Ta", 0.3394, 0.0496, 0.8435], ["O", 0.6498, 0.6414, 0.3473], ["Ta", 0.9535, 0.3113, 0.7681], ["O", 0.1208, 0.3129, 0.7824], ["O", 0.9293, 0.655, 0.7639], ["O", 0.1496, 0.1303, 0.7251], ["Ta", 0.414, 0.8155, 0.4266], ["O", 0.6597, 0.8341, 0.6012], ["Ta", 0.5177, 0.8452, 0.6379], ["Ti", 0.0607, 0.6646, 0.7164], ["O", 0.5242, 0.1909, 0.8581], ["Ti", 0.6665, 0.281, 0.809], ["O", 0.5893, 0.4426, 0.6335], ["O", 0.2241, 0.7316, 0.7534], ["O", 0.4015, 0.9039, 0.8432], ["O", 0.6548, 0.7295, 0.4412], ["O", 0.8717, 0.5842, 0.3538], ["O", 0.4872, 0.401, 0.438], ["Ti", 0.4776, 0.585, 0.7297], ["O", 0.8217, 0.0477, 0.5403], ["O", 0.1057, 0.7711, 0.3037], ["O", 0.1841, 0.0322, 0.2613], ["O", 0.2714, 0.1489, 0.6358], ["O", 0.1367, 0.5398, 0.3408], ["O", 0.8953, 0.8526, 0.3206], ["O", 0.8734, 0.0837, 0.8108], ["O", 0.1346, 0.0154, 0.504], ["O", 0.3524, 0.476, 0.3266], ["O", 0.4782, 0.2828, 0.3373], ["O", 0.6443, 0.137, 0.5364], ["O", 0.4334, 0.262, 0.2305], ["Ta", 0.2845, 0.2908, 0.7695], ["Ta", 0.2139, 0.4405, 0.3779], ["O", 0.8412, 0.179, 0.7193], ["O", 0.8567, 0.5584, 0.6735], ["Ta", 0.1775, 0.7249, 0.5871], ["O", 0.7743, 0.2846, 0.3731], ["O", 0.5929, 0.9771, 0.2227], ["O", 0.5851, 0.087, 0.7731], ["Ta", 0.5834, 0.5538, 0.4782], ["O", 0.5241, 0.9257, 0.3723], ["O", 0.1503, 0.6639, 0.6524], ["O", 0.0839, 0.8481, 0.6917], ["Ta", 0.6501, 0.1372, 0.7037], ["Ta", 0.2162, 0.4426, 0.519], ["O", 0.3051, 0.9923, 0.7749], ["O", 0.8109, 0.1253, 0.4492], ["O", 0.0277, 0.8418, 0.3974], ["Ta", 0.5655, 0.9297, 0.2939], ["Ti", 0.7584, 0.5272, 0.7449], ["O", 0.9222, 0.2016, 0.6175], ["Ta", 0.4417, 0.2893, 0.6684], ["Ta", 0.0807, 0.0033, 0.671], ["Ta", 0.1853, 0.902, 0.4514], ["O", 0.4579, 0.0289, 0.2886], ["Ti", 0.077, 0.6579, 0.3588], ["Ta", 0.8181, 0.7603, 0.3874], ["O", 0.4893, 0.7522, 0.7753], ["O", 0.1774, 0.4188, 0.4508], ["O", 0.2356, 0.275, 0.3909], ["Ta", 0.6059, 0.2814, 0.5289], ["Ti", 0.0858, 0.9193, 0.3167], ["O", 0.1927, 0.9472, 0.8896], ["O", 0.4022, 0.4803, 0.789], ["O", 0.0199, 0.4774, 0.7343], ["O", 0.9969, 0.5296, 0.4257], ["H", 0.5022, 0.4326, 0.2339], ["H", 0.3709, 0.2388, 0.2017], ["H", 0.7689, 0.8525, 0.2861], ["H", 0.5557, 0.0313, 0.2077], ["H", 0.8949, 0.0959, 0.8468], ["H", 0.4964, 0.725, 0.8097], ["H", 0.9231, 0.0395, 0.797], ["H", 0.172, 0.9543, 0.925]]}, "structure_after_r2scan": {"lattice_angstrom": [[11.0, 0.0, 0.0], [-5.5, 9.526, 0.0], [0.0, 0.0, 26.139]], "sites_fractional": [["Mo", 0.2351, 0.7488, 0.063], ["S", 0.9026, 0.4162, 0.0028], ["S", 0.9018, 0.4148, 0.1224], ["Mo", 0.4028, 0.0824, 0.0627], ["S", 0.0682, 0.7483, 0.0035], ["S", 0.0681, 0.748, 0.123], ["Mo", 0.2353, 0.2499, 0.0627], ["S", 0.902, 0.9143, 0.0033], ["S", 0.9014, 0.9154, 0.1229], ["Mo", 0.4022, 0.5826, 0.0629], ["S", 0.069, 0.2493, 0.0028], ["S", 0.0685, 0.2489, 0.1225], ["Mo", 0.569, 0.9157, 0.0629], ["S", 0.2357, 0.5828, 0.0031], ["S", 0.2352, 0.582, 0.1226], ["Mo", 0.5686, 0.4151, 0.0628], ["S", 0.2349, 0.0824, 0.004], ["S", 0.2363, 0.0834, 0.1226], ["Mo", 0.7349, 0.7484, 0.0631], ["S", 0.4024, 0.416, 0.003], ["S", 0.4017, 0.4155, 0.1224], ["Mo", 0.9025, 0.0821, 0.0625], ["S", 0.5688, 0.7488, 0.0032], ["S", 0.5685, 0.7491, 0.1228], ["Mo", 0.7361, 0.2489, 0.0621], ["S", 0.4019, 0.9151, 0.0031], ["S", 0.402, 0.9163, 0.1225], ["Mo", 0.9018, 0.5819, 0.063], ["S", 0.5688, 0.2491, 0.0028], ["S", 0.5703, 0.2485, 0.1223], ["Mo", 0.0679, 0.9146, 0.0634], ["S", 0.7349, 0.5818, 0.0032], ["S", 0.7349, 0.5815, 0.1228], ["Mo", 0.0688, 0.4157, 0.0627], ["S", 0.7356, 0.0816, 0.0026], ["S", 0.737, 0.0834, 0.1219], ["O", 0.013, 0.2524, 0.3605], ["O", 0.6328, 0.4719, 0.5345], ["Ti", 0.3535, 0.2138, 0.3949], ["O", 0.3998, 0.5164, 0.5078], ["O", 0.6678, 0.3059, 0.4648], ["Ta", 0.8007, 0.4326, 0.4119], ["O", 0.2475, 0.1594, 0.8245], ["Ta", 0.7468, 0.9158, 0.4738], ["Ta", 0.8236, 0.2055, 0.5619], ["O", 0.3339, 0.8638, 0.4782], ["O", 0.7486, 0.0393, 0.3145], ["Ta", 0.5096, 0.5988, 0.2979], ["O", 0.8419, 0.822, 0.5038], ["O", 0.3244, 0.0782, 0.4408], ["Ti", 0.2006, 0.1058, 0.5571], ["O", 0.9794, 0.3277, 0.5268], ["Ti", 0.9593, 0.8087, 0.5509], ["O", 0.5555, 0.8546, 0.4756], ["O", 0.6518, 0.0112, 0.6425], ["O", 0.1949, 0.5727, 0.5509], ["O", 0.3321, 0.3829, 0.6943], ["O", 0.0847, 0.7568, 0.5091], ["O", 0.619, 0.5835, 0.7276], ["O", 0.5211, 0.5099, 0.2398], ["O", 0.8737, 0.9367, 0.6759], ["O", 0.6942, 0.3051, 0.7346], ["O", 0.235, 0.0387, 0.348], ["Ti", 0.8049, 0.9621, 0.6151], ["Ta", 0.3661, 0.8541, 0.7691], ["O", 0.7551, 0.5732, 0.4399], ["O", 0.7437, 0.3414, 0.5799], ["O", 0.1867, 0.2625, 0.5481], ["O", 0.805, 0.7212, 0.5995], ["O", 0.3534, 0.6154, 0.406], ["O", 0.9931, 0.9881, 0.5908], ["Ta", 0.756, 0.5323, 0.6076], ["O", 0.2267, 0.7784, 0.3973], ["O", 0.4173, 0.2391, 0.7384], ["O", 0.3929, 0.1808, 0.5434], ["O", 0.8159, 0.2818, 0.8218], ["O", 0.9352, 0.6093, 0.5718], ["O", 0.4511, 0.9087, 0.698], ["Ta", 0.8296, 0.1343, 0.3759], ["O", 0.8254, 0.9226, 0.4027], ["O", 0.1321, 0.8796, 0.5959], ["Ta", 0.362, 0.1133, 0.2875], ["O", 0.6639, 0.7974, 0.2764], ["O", 0.5198, 0.1713, 0.6571], ["O", 0.4193, 0.6577, 0.6738], ["O", 0.353, 0.8235, 0.592], ["O", 0.4228, 0.715, 0.2925], ["O", 0.6552, 0.4249, 0.8076], ["Ta", 0.3103, 0.0232, 0.8423], ["O", 0.6393, 0.6195, 0.3488], ["Ta", 0.9224, 0.281, 0.7648], ["O", 0.0884, 0.2784, 0.7777], ["O", 0.9022, 0.6194, 0.7634], ["O", 0.1348, 0.101, 0.7189], ["Ta", 0.4105, 0.7996, 0.4236], ["O", 0.6276, 0.8069, 0.5998], ["Ta", 0.4838, 0.8198, 0.635], ["Ti", 0.0314, 0.6332, 0.7126], ["O", 0.493, 0.1645, 0.8554], ["Ti", 0.6388, 0.2556, 0.8069], ["O", 0.5579, 0.4226, 0.6326], ["O", 0.1977, 0.7012, 0.748], ["O", 0.3686, 0.8759, 0.8407], ["O", 0.644, 0.7091, 0.4412], ["O", 0.8572, 0.5648, 0.3557], ["O", 0.4778, 0.3814, 0.4351], ["Ti", 0.4481, 0.5625, 0.7287], ["O", 0.7995, 0.0221, 0.5399], ["O", 0.0961, 0.7474, 0.306], ["O", 0.1761, 0.0021, 0.2567], ["O", 0.2479, 0.1315, 0.6317], ["O", 0.1167, 0.5171, 0.3444], ["O", 0.8901, 0.8298, 0.3226], ["O", 0.8437, 0.0419, 0.7981], ["O", 0.1174, 0.9891, 0.5036], ["O", 0.3401, 0.4549, 0.3267], ["O", 0.4634, 0.2615, 0.3347], ["O", 0.621, 0.1119, 0.5382], ["O", 0.4166, 0.2422, 0.2292], ["Ta", 0.2555, 0.263, 0.7669], ["Ta", 0.2011, 0.4214, 0.3779], ["O", 0.8066, 0.1512, 0.7158], ["O", 0.8245, 0.5328, 0.6725], ["Ta", 0.1481, 0.7071, 0.5812], ["O", 0.7678, 0.2646, 0.3742], ["O", 0.5836, 0.9495, 0.2204], ["O", 0.5528, 0.0615, 0.7703], ["Ta", 0.5645, 0.5314, 0.4773], ["O", 0.5221, 0.912, 0.3703], ["O", 0.1083, 0.6345, 0.646], ["O", 0.0523, 0.8162, 0.6945], ["Ta", 0.6176, 0.111, 0.7007], ["Ta", 0.1933, 0.4222, 0.5178], ["O", 0.2708, 0.962, 0.7732], ["O", 0.8025, 0.1031, 0.4481], ["O", 0.0148, 0.8084, 0.4051], ["Ta", 0.5602, 0.9101, 0.2914], ["Ti", 0.7295, 0.502, 0.7443], ["O", 0.8974, 0.1712, 0.6186], ["Ta", 0.4128, 0.2678, 0.6674], ["Ta", 0.0607, 0.9699, 0.6655], ["Ta", 0.1827, 0.8865, 0.4539], ["O", 0.4527, 0.0109, 0.2864], ["Ti", 0.0622, 0.6394, 0.363], ["Ta", 0.8074, 0.7356, 0.3892], ["O", 0.4642, 0.7311, 0.773], ["O", 0.1523, 0.4083, 0.4494], ["O", 0.2224, 0.2578, 0.3956], ["Ta", 0.586, 0.2576, 0.5293], ["Ti", 0.0772, 0.8977, 0.3124], ["O", 0.1748, 0.937, 0.8945], ["O", 0.371, 0.4524, 0.7871], ["O", 0.9908, 0.4451, 0.7297], ["O", 0.9802, 0.5162, 0.4305], ["H", 0.4871, 0.4075, 0.2338], ["H", 0.3526, 0.2124, 0.2003], ["H", 0.7614, 0.8304, 0.2874], ["H", 0.5382, 0.993, 0.2026], ["H", 0.9104, 0.0409, 0.8218], ["H", 0.4815, 0.7144, 0.8078], ["H", 0.8514, 0.9983, 0.7669], ["H", 0.1787, 0.981, 0.9271]]}, "definitions": "The barrier for holes is the channel's valence edge less the insulator's, and that for electrons is the insulator's conduction edge less the channel's. By our own rule, the glass's valence edge passes over one filled level for every 20 anions, which in oxides usually puts it 0.2 to 0.7 eV under the highest, and with nitrogen can put it further. Its conduction edge passes over up to as many empty levels that are spread over fewer than ten atoms.", "run_times": ["r²SCAN and HSE06 on the channel in our DFT code, 2 runs (3 to 12 atoms): 8 to 30 s each on 16 vCPUs (AMD EPYC, Intel Xeon).", "melt, quench and vibrations of the glass with PET-MAD, 6 runs (97 atoms): 1,392 to 2,177 s each on 4 vCPUs (AMD EPYC).", "r²SCAN relaxation of the glass in our DFT code, 6 runs (97 atoms): 193 to 1,051 s each on 16 vCPUs (AMD EPYC, Intel Xeon).", "levels of the glass in our DFT code, once with HSE06 and twice with dielectric-dependent PBE0, 6 runs (97 atoms): 262 to 552 s each on 16 vCPUs (AMD EPYC, Intel Xeon).", "melt and quench of the film with PET-MAD, 16 runs (126 atoms): 960 to 2,723 s each on 4 vCPUs (AMD EPYC, Intel Xeon).", "relaxation of the sheet on the film with PET-MAD and D3, 16 runs (162 atoms): 347 to 624 s each on 4 vCPUs (AMD EPYC).", "r²SCAN+rVV10 relaxation of the stack in our DFT code, 16 runs (162 atoms): 69 to 230 s each on 16 vCPUs (AMD EPYC, Intel Xeon)."]}